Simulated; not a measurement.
{"formula": "MgZnSeS", "space_group": "R3m", "property": "surface energy and band edges", "of": {"face": "(0 1 -1 8)", "terminations": ["MgZnSeS, with MgZnSeS at 2.00 Å beneath it as cut", "MgZnSeS, with MgZnSeS at 2.00 Å beneath it as cut"]}, "method": {"name": "r²SCAN on a slab", "program": "dft"}, "notes": ["The cut breaks 2.2 Mg–S (2.44 Å), 2.2 Mg–Se (2.58 Å), 2.2 Zn–S (2.34 Å) and 2.2 Zn–Se (2.46 Å) bonds per nm², for the two new faces together.", "The slab's two sides end in the same planes, but their atoms may lie differently, so its energy and stress are their means, and any pair of numbers has one for each.", "The slab is bare and stoichiometric. A learned potential (PET-OMat) chose its cut.", "The remaining notes are on the crystal's structure and ground state.", "The gap in r²SCAN is typically 20 to 30% too narrow, by our tests."], "caution": "Some of these results are doubtful; see the notes after them.", "values": {"mean_surface_energy_J_per_m2": null, "ionisation_energy_eV": null, "electron_affinity_eV": null}, "structure": {"cell": {"a": 4.011, "c": 19.619}, "sites": [["Mg", "3a", 0, 0, 0], ["Zn", "3a", 0, 0, 0.4923], ["Se", "3a", 0, 0, 0.8683], ["S", "3a", 0, 0, 0.3731]], "relaxed_in": "r²SCAN", "starting_structure": "a calculated one from the Alexandria database", "slab": {"atoms": 40, "thickness_A": 20.0, "surface_cell": {"a": 4.01, "b": 11.34, "gamma": 90.0}}}, "ground_state": {"method": "r²SCAN", "program": "dft", "energy_above_hull_meV_per_atom": 26, "magnetic_order": "none"}, "notes_on_the_results": {"notes": ["As cut, the slab has an electric field inside, from a polar cut or from charge that passes between its sides, and it wasn't relaxed. Another termination of this face needn't have one. Such a field tilts a slab's levels, and makes its energy depend on its thickness. So its figures are unreliable, and none is given as a value."], "on_the_method": {"known_error": "None applies, since it gives no value."}}, "run_times": {"this_property": ["The learned potential PET-OMat, first guess at the structure, which DFT may not use (4 atoms): 9 s on 4 vCPUs (AMD EPYC).", "The learned potential PET-OMat, screening and relaxations of candidate slabs, 4 runs (at most 128 atoms): from 34 s (1 face) to 3.5 min (12 faces) on 16 vCPUs (AMD EPYC), summing to 5.8 min.", "r²SCAN relaxation in a fixed cell, 4 runs (cell with vacuum): from 23 s (24 atoms, 8 k-points, 5 steps) to 31 s (32 atoms, 8 k-points, 6 steps) on 16 vCPUs (AMD EPYC), summing to 1.8 min.", "r²SCAN single point, 9 runs: from 6 s (4 atoms, 108 k-points) to 1.9 min (4 atoms, 2,450 k-points) on 4 vCPUs (AMD EPYC), summing to 4.6 min.", "r²SCAN single point, 8 runs (cell with vacuum): from 20 s (40 atoms, 9 k-points) to 4.5 min (32 atoms, 98 k-points) on 16 vCPUs, summing to 11 min.", "r²SCAN single point with band energies, 2 runs (cell with vacuum): 53 s (40 atoms, 9 k-points, bands at 20 k-points) and 59 s (32 atoms, 15 k-points, bands at 26 k-points) on 16 vCPUs (AMD EPYC).", "r²SCAN single point with band energies (4 atoms, 108 k-points, bands at 1 k-point): 5 s on 4 vCPUs (AMD EPYC).", "HSE06 single point (4 atoms, 108 k-points): 10 s on 16 vCPUs (AMD EPYC).", "HSE06 single point, 2 runs (cell with vacuum): 3.8 min (24 atoms, 6 k-points) and 5.5 min (28 atoms, 4 k-points) on 16 vCPUs (AMD EPYC).", "Together these used 8.4 vCPU-hours.", "These runs were for 5 cuts of its faces together."]}}